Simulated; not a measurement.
{"formula": "SrScAs", "space_group": "P4/nmm", "property": "orbital make-up of the electronic states", "method": {"name": "r²SCAN+rVV10, with Löwdin's projections of the states", "program": "our DFT code", "known_error": "In our tests on 61 crystals, our DFT code and VASP agreed within 0.05 eV on a centre and 1 point on a share nine times in ten, but another choice of orbitals often changes a share by 10 to 60% of itself, and typically moves a centre by 0.1 eV, or by 0.3 for an early metal's d and 0.7 for a metal's p."}, "notes": ["Our DFT code projects the states on free atoms' orbitals, made orthogonal by Löwdin's method, and our own script averages over energy, so counts and shares are approximate.", "A shell's centre is the mean energy of the middle 80% of its filled states, over all its element's atoms, and its marks are the means around their 10% and 90% points. Its count includes its share of the bonds, so a formally empty shell has one too.", "Energies are from the Fermi level, and states are counted down to −17 eV. A shell may have gaps between its marks, so its centre is a mean and needn't be a level. Weight in a distant band can pull a mark far out, and the centre too.", "Densities of states are of both spins, and are converged to about 5%, except beside narrow peaks and in dips. Those at the Fermi level are averaged over about 0.1 eV, so beside a steep edge they take in its tail.", "The rest of the states lies in shells that aren't named, such as most elements' outer s, or in no orbital, as between the atoms. Most metals' empty p shells aren't projected on, so their neighbours' counts and shares take in part of that weight.", "The empty d shell of Sr is projected on for the shares, and not for the counts.", "The d shells of Sr and Sc are wide enough to take in part of the neighbours' states, so their weight in the filled states and at the Fermi level can be too high.", "The remaining notes are on the crystal's structure and ground state.", "r²SCAN+rVV10 can give a metal moments that are too large, or that the real one lacks, and can choose the wrong order."], "structure": {"origin_choice": 2, "cell": {"a": 4.257, "c": 9.709}, "sites": [["Sr", "2c", 0.25, 0.25, 0.3183], ["Sc", "2a", 0.75, 0.25, 0], ["As", "2c", 0.25, 0.25, 0.8144]], "relaxed_in": "r²SCAN+rVV10", "starting_structure": "a calculated one from the Alexandria database"}, "values": {"filled_shells": {"Sc 3d": {"electrons_per_atom": 2.0, "centre_eV": -1.77, "lower_mark_eV": -5.5, "upper_mark_eV": -0.2}, "As 4s": {"electrons_per_atom": 1.7, "centre_eV": -11.07, "lower_mark_eV": -11.4, "upper_mark_eV": -9.6}, "As 4p": {"electrons_per_atom": 4.4, "centre_eV": -3.04, "lower_mark_eV": -4.2, "upper_mark_eV": -2.1}}, "states_at_the_fermi_level_per_eV_per_atom": 0.56, "mean_states_per_eV_per_atom_in_ranges_from_the_fermi_level": {"−1.5 to 0 eV": 0.44, "−0.3 to 0 eV": 0.63, "0 to 0.3 eV": 0.56, "0 to 1.5 eV": 0.78}, "shares_at_the_fermi_level_percent": {"Sc 3d": 49, "Sr 4d": 28, "As 4p": 5, "As 4s": 1, "the rest": 17}, "states_at_the_fermi_level_per_eV_per_atom_of_its_element": {"Sr 4d": 0.47, "Sc 3d": 0.83, "As 4s": 0.01, "As 4p": 0.091}}, "ground_state": {"method": "r²SCAN+rVV10", "program": "our DFT code", "energy_above_hull_meV_per_atom": 86, "magnetic_order": "ferromagnetic"}, "notes_on_the_results": {"notes": ["Within 1.5 eV of the Fermi level the density of states, per eV and atom and averaged over about 0.1 eV, is highest (1.07) at +0.85 eV. Within 1.5 eV of the Fermi level it is lowest (0.031) at the lower end of that range."]}, "run_times": {"this_property": ["Our DFT code, r²SCAN+rVV10 single point with density of states, 2 runs (6 atoms, 256 k-points, 1,792-point k-mesh for the density of states, spin-polarised): 67 s to 2.7 min each on 16 vCPUs (Intel Xeon).", "Of these, the runs added for the analysis of the shells (methods run: r²SCAN+rVV10) used 18 vCPU-minutes.", "Of these, the runs added for the analysis of the Fermi level (methods run: r²SCAN+rVV10) used 43 vCPU-minutes.", "A calculation may also rest on runs that weren't added for it."]}}